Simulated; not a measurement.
{"step": "CH3CHCHCH2* → CH2CHCHCH2* + H*", "face": "Mo(110)", "about": "Part of a network of reactions for the thermal atomic layer deposition of Mo on itself. The slab was cut from the crystal at rev-vdW-DF2's lattice (a = 3.149 Å), and is 6.7 Å thick, with its lowest 50% of atoms held. In rev-vdW-DF2's tests of this slab with Cl, CO and an adatom, a finer k-mesh than the energies' moved an energy of adsorption by up to 0.03 eV (1.5%), a wider cell (where the site was the same) by 0.02 eV (0.8%), and more held layers by 0.02 eV (0.9%), where the percentages are of those energies' mean size. ", "method": "Plane-wave PAW DFT in our DFT code. rev-vdW-DF2 made the structures and vibrations, from starts that learned potentials proposed, and r²SCAN+rVV10, optB88-vdW and RPBE are single points on those structures. optB88-vdW is close kin to rev-vdW-DF2, so their agreement shows little, and RPBE has no dispersion, so it binds large fragments too weakly. A star marks what is adsorbed. Each fragment is alone in its cell on a clean face, where a film that grows is crowded and rough. Energies are electronic, with no zero-point energy unless they say so. The slab is Mo64, with its lowest 32 atoms held, in a cell of 1.12 nm² by 25 Å, with a dipole correction. Its k-mesh is 2×2 shifted for structures and 3×3 for energies, which are extrapolated from a Gaussian smearing of 0.2 eV. Each energy had a search for lower electronic states. rev-vdW-DF2's also tested for a magnet, and the other methods have spin only where it found one. Wavenumbers are with the slab held still, so by the reduced mass the stretch of a bond to one of its atoms is too low, by up to about half where that atom is much the lighter. Reactants and products are each at their lowest found, and apart, from runs that aren't among those timed here. Atoms count as bonded within 1.22 times the sum of their covalent radii plus 0.1 Å, and hollows of different stacking aren't told apart.", "search": "The learned potential PET-MAD began 18 scans and 40 guesses with the bonds half made, and refined the lowest, which it also tried at 24 other places. Another learned potential climbed from 32 copies of the lowest tops. DFT tried 2 of the lowest paths, and a lower one may exist. Moves between sites and conformers are taken to be faster than the step. One calculator jumped between all these structures, which is the likely cause of any warning on its trajectory's energy.", "known_errors": ["Against 15 barriers of small molecules on Ru, Rh, Ir and NiAl, derived from measurements (three are those of functionals that match molecular beams, one of them RPBE), the mean absolute error was 0.41 eV (46% of the mean size) in rev-vdW-DF2, 0.50 (55%) in r²SCAN+rVV10, 0.35 (39%) in optB88-vdW and 0.16 (18%) in RPBE. On average rev-vdW-DF2 put the 7 from the gas 0.56 eV (77%) too low, the 5 splittings on the surface 0.29 eV (31%) too low and the 3 recombinations 0.28 eV (22%) too high. In rev-vdW-DF2, 29 differences between them of over 0.2 eV (0.87 on average) were 58% off, and 86% had the right sign. So rev-vdW-DF2 missed our pass mark (0.2 eV and 25%, with differences under 50% off and 85% right in sign). RPBE met it. Trends between faces are barely tested. No measured case had a halogen, a precursor or a large ligand, or was on Mo or a silicide.", "A random 162 steps were searched again on PET-MAD alone, about three times as hard and from another seed. In rev-vdW-DF2 its top was over 0.1 eV lower (about 14% of a typical barrier) in 24, and that much higher in 11. Only 10 of the lower ones were converged saddles that lead to the products, and those were at most 0.5 eV lower.", "As a test of the program alone, VASP made r²SCAN+rVV10 single points on the same structures for 1099 steps of smaller fragments without spin. Its barriers differed from our DFT code's by a mean 0.004 eV (0.6% of their mean size), and by at most 0.03."], "outcome": "The top is a saddle that was converged on DFT's forces, with a negative curvature along its mode. DFT relaxations from its two sides gave the structures before and after it. Those could stop at 0.05 eV/Å, so either may be a shelf and no true minimum.", "top_above_the_reactants_eV": {"rev-vdW-DF2": 0.32, "r²SCAN+rVV10": 0.33, "optB88-vdW": 0.36, "RPBE": 0.34, "range": "0.04 eV, 12% of their mean size (0.04 eV without RPBE)"}, "reaction_energy_eV": {"rev-vdW-DF2": -0.53, "r²SCAN+rVV10": -0.6, "optB88-vdW": -0.47, "RPBE": -0.4, "range": "0.20 eV, 40% of their mean size (0.13 eV without RPBE)", "signs": "agree"}, "rates": {"about": "By transition-state theory, at kT/h over the highest in free energy of the top and the two sides, with no tunnelling, diffusion or count of equivalent paths. Where two fragments meet, a constant is per site, and is to be multiplied by both coverages. The adsorbate's atoms vibrate harmonically on a rigid slab, with imaginary modes and those under 50 cm⁻¹ raised to that, which understates the entropy of what is loosely bound.", "°C": [200, 300, 400], "forward": {"rev-vdW-DF2_zero_point_change_to_the_top_eV": -0.13, "rev-vdW-DF2_prefactor_over_the_top_at_300_°C_per_s": "8.4e+12", "log10_rate_constant_per_s": {"rev-vdW-DF2": [10.8, 11.2, 11.6], "r²SCAN+rVV10": [10.7, 11.2, 11.5], "optB88-vdW": [10.4, 10.9, 11.3], "RPBE": [10.6, 11.0, 11.4], "range": [0.4, 0.3, 0.3], "range_without_RPBE": [0.4, 0.3, 0.3]}}, "backward": {"rev-vdW-DF2_zero_point_change_to_the_top_eV": 0.03, "rev-vdW-DF2_prefactor_over_the_top_at_300_°C_per_s": "2.5e+13", "log10_rate_constant_per_s": {"rev-vdW-DF2": [4.0, 5.7, 6.9], "r²SCAN+rVV10": [3.2, 5.0, 6.3], "optB88-vdW": [4.2, 5.9, 7.0], "RPBE": [5.1, 6.6, 7.7], "range": [1.9, 1.6, 1.4], "range_without_RPBE": [1.0, 0.9, 0.7]}}}, "in_rev-vdW-DF2": {"apart": {"CH3CHCHCH2*": "C to 3 Mo; H to 1 Mo (×3); C to 1 Mo; C to 2 Mo", "CH2CHCHCH2*": "C to 3 Mo; H to 1 Mo (×2); C to 1 Mo; C to 2 Mo (×2)", "H*": "H to 3 Mo"}, "along_the_path": {"before": {"eV_against_the_top_on_the_structures_mesh": -0.25, "parting_C8–H11_Å": 1.15, "bonded": "C to 3 Mo (×2); H to 1 Mo (×3); C to 1 Mo (×2)"}, "top": {"eV_against_the_top_on_the_structures_mesh": 0.0, "parting_C8–H11_Å": 1.53, "bonded": "C to 2 Mo; H to 1 Mo (×2); C to 1 Mo (×2); C to 3 Mo"}, "after": {"eV_against_the_top_on_the_structures_mesh": -0.49, "parting_C8–H11_Å": 2.43, "bonded": "C to 3 Mo (×2); H to 1 Mo (×2); C to 1 Mo (×2); H to 3 Mo"}}, "at_the_top": {"bonds_to_the_slab_Å": {"C1–Mo(s)": [2.28, 2.44], "H2–Mo(s)": [2.1], "C4–Mo(s)": [2.19], "C6–Mo(s)": [2.38, 2.61, 2.62], "C8–Mo(s)": [2.35], "H11–Mo(s)": [1.82]}, "own_bonds_Å": {"C1–H2": 1.14, "C1–C4": 1.46, "C4–C6": 1.47, "C6–C8": 1.46}, "bader_charge_e": -1.03, "bader_charges_e": {"C1": -0.38, "C4": -0.17, "C6": -0.26, "C8": -0.13}, "work_function_eV": {"clean": 4.84, "with_it": 4.16}, "d_band_centre_of_the_bonded_atoms_when_clean_eV": -0.21, "largest_move_of_a_slab_atom_Å": 0.09, "wavenumbers_cm-1": "967i 106 153 190 242 296 332 367 431 516 539 671 717 823 892 995 1007 1054 1061 1078 1093 1160 1212 1310 1332 1400 1678 2507 2551 2870 2993 3050 3074", "structure_Å": "C1 0.00 0.00 1.86; H2 -0.05 -1.12 2.07; H3 0.92 0.39 2.33; C4 -1.21 0.73 2.23; H5 -1.15 1.57 2.92; C6 -2.53 0.14 1.97; H7 -2.58 -0.99 2.11; C8 -3.73 0.84 2.44; H9 -3.53 1.75 3.02; H10 -4.50 0.21 2.88; H11 -4.68 1.59 1.50; Mo(s) 0.02 -1.61 0.02; Mo(s) -0.98 1.01 0.07; Mo(s) -2.79 -1.59 0.03; Mo(s) -3.72 0.96 0.09"}}, "run_times": ["a search for a fragment's poses with the learned potential PET-MAD (75 atoms): 325 s on 16 vCPUs (AMD EPYC).", "a search for a step's saddles with the learned potential PET-MAD (75 atoms): 365 s on 16 vCPUs (AMD EPYC).", "rev-vdW-DF2 search for a saddle and its ends in our DFT code, with the learned potential PET-MAD choosing the steps (75 atoms): 639 s on 16 vCPUs (AMD EPYC).", "rev-vdW-DF2 relaxation of a slab in our DFT code (64 atoms): 29 s on 16 vCPUs (AMD EPYC).", "rev-vdW-DF2 single point on a slab in our DFT code, with a search for lower electronic states, 3 runs (64 to 75 atoms): 20 to 415 s each on 16 vCPUs (AMD EPYC).", "r²SCAN+rVV10 single point on a slab in our DFT code, with a search for lower electronic states, 2 runs (64 to 75 atoms): 166 to 204 s each on 16 vCPUs (AMD EPYC).", "optB88-vdW single point on a slab in our DFT code, with a search for lower electronic states, 2 runs (64 to 75 atoms): 41 to 83 s each on 16 vCPUs (AMD EPYC).", "RPBE single point on a slab in our DFT code, with a search for lower electronic states, 2 runs (64 to 75 atoms): 45 to 166 s each on 16 vCPUs (AMD EPYC, Intel Xeon).", "searches for saddles and their ends with a learned potential, and not DFT (75 atoms): 17 s on one shared H100.", "rev-vdW-DF2 force constants of an adsorbate by finite differences in our DFT code, 2 runs (75 atoms): 641 to 656 s each on 16 vCPUs (AMD EPYC)."]}